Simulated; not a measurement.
{"film": "amorphous In–Ga–Zn oxide (In:Ga:Zn = 2:1:3)", "defect": "an oxygen vacancy", "method": "Plane-wave PAW DFT in VASP 6.6.1, with the potentials In_d, Ga_d_GW, Zn, O and H, at 450 eV, in a periodic amorphous cell of about 72 metal atoms, made self-consistent at the one k-point (¼, ¼, ¼). Each run begins with a rough one in PBEsol, which in a charged cell gives a BRMIX warning, as it starts from neutral atoms. Every run is a single point at a structure that r²SCAN relaxed in our DFT code, in a cell that a learned potential had quenched. A defect's structure is a minimum from a search about one site. It needn't be the lowest there, nor its charge the stable one. The cell has one defect for about 100 O, and a uniform background cancels any charge. Its O are matched to the perfect film's by the least movement, which also names any vacant site, and a distance from the defect is from the nearest of that site and its H. r²SCAN and LAK are meta-GGAs, and HSE06 is a screened hybrid. A shift is a core electron's binding energy, as XPS sees it, less its element's mean in the perfect cell. An initial-state shift has no hole, and is that of the depth of r²SCAN's 1s level, for the metals too. A shift with the hole comes from the cost in total energy of taking an electron from one atom's O 1s, In 3d, Ga 2p or Zn 2p shell and out of the cell, while the valence electrons relax, without spin, and the atoms and the other core electrons are held. That cost less the 1s level's depth is set against its mean over eight O, or two atoms of that metal, drawn at random from the perfect cell, and the difference is added to the initial-state shift. A defect's cell is aligned with the perfect one on the levels of the half of the atoms that lie furthest from the defect. The atoms described are any hydroxyl's O, the nearest metal to any H on metal and, where electrons are trapped, the nearby metal or pair of metals whose spheres gain most s electrons in r²SCAN. Beside an H, those must also match the metals that hold the electrons in our DFT code. If that leaves no O or no metal, the most changed one is added, which is that within 4 Å whose 1s level the defect moves most, up or down. In, Ga and Zn count as bonded to O within 2.65, 2.35 and 2.5 Å, and to H within 2.45, 2.2 and 2.25, and H to O within 1.3.", "film's_making": "The film is modelled by 7 cubic, periodic and stoichiometric cells of 162 atoms, with no surface and no hydrogen of their own. A learned potential cooled each from a melt, at 10 K/ps from 1,900 to 700 K, at no pressure. 3 more of this film's cells were dropped for beginning to crystallise. r²SCAN relaxed the cells to zero pressure, though a cube keeps a shear stress of about 1 GPa, and aged them: it put a vacancy (neutral, and +2) or a proton at each O, or a hydride beside each metal atom, relaxed, undid that and relaxed again, and kept any form that was over 0.04 eV lower with no O–O or metal–metal bond. A wider search can still find lower ones. A sputtered or ALD film isn't made so, and its structure may differ.", "known_errors": "An initial-state shift can have the wrong sign beside a defect: in our first 450 or so defects, r²SCAN's hole added 0.4 to 1.0 eV at a hydroxyl, and took 0.3 to 1.0 eV from a metal with trapped electrons, 0.2 ± 0.1 from a hydride's metal and 0.1 ± 0.2 from an O beside a vacancy. Beside a charged defect that was alone, with no free carriers, the shifts would be roughly 0.2 eV higher for each positive charge and lower for each negative one, which can be 100% of them, and that isn't added. The few drawn atoms leave the zero of the shifts with a hole unsure by about 0.04 eV, or 8% of a shift of 0.5 eV. In five defects' cells, a cutoff of 600 eV or four k-points moved r²SCAN's shifts by at most 0.01 eV, or 2% of their mean size. Between gases, such shifts were within about 5% of those of PySCF with all electrons, though each metal had only two or three gases. No larger cell was tried, and no second code has repeated a film.", "lab_check": "Against hydroxyls' measured O 1s shifts in eight crystalline hydroxides and oxyhydroxides, r²SCAN's were 14% (0.16 eV) off on average, mostly too small, which passes our bar of 25%. LAK's and HSE06's were 12% off. In amorphous InGaZnO₄, ZnGa₂O₄ and ZnAl₂O₄, seven separations of O 1s from a metal's line, less the same in that metal's own oxide, were 92% (0.23 eV) off in r²SCAN, which misses that bar, though the sources themselves scatter by 0.1 to 0.3 eV. The shifts of metal–metal bonds in GaSe and InSe had the right sign and were 33% too small, but are too few for a test. No shift at a vacancy or a hydride was checked.", "series": "XPS shifts: oxygen vacancies in amorphous In–Ga–Zn oxide (In:Ga:Zn = 2:1:3)", "cell": {"name": "cell 2, site 127", "atoms_with_no_defect": "In24 Ga12 Zn36 O90", "side_Å": 12.63, "film's_density_g/cm³": 6.06}, "charge": "+2", "metals_about_the_vacant_site_in_the_perfect_film": "InGaZn2", "atoms_within_4_Å_of_the_defect_or_described_below,_by_their_numbers_in_this_cell,_xyz_in_Å": "the vacant site: 0.00 0.00 0.00; Zn 71: -0.32 0.42 1.76; In 0: 2.09 0.06 -0.01; O 72: 1.06 -1.03 1.53; O 148: -1.45 -1.13 1.11; O 134: 1.44 1.33 -1.54; Zn 39: 0.36 -2.49 0.30; Ga 27: -0.20 0.97 -2.49; O 88: -1.32 2.04 -1.41; O 124: -0.15 2.42 1.49; O 130: 1.93 -1.94 -0.94; Zn 69: -1.73 2.52 0.36; O 149: -0.97 -2.74 -1.24; Ga 26: -3.13 -0.57 0.65; O 150: 0.41 -0.65 -3.28; O 129: 2.62 1.10 1.86; O 87: -3.30 1.17 0.12; Zn 37: -1.43 -1.68 -2.73; O 138: -2.03 0.14 -2.91; O 135: -1.11 0.09 3.54; In 4: 2.12 -0.52 3.29", "about_this_form": ["The film doesn't go back once this defect is undone, so its changes include a lasting rearrangement."], "atoms": [{"line": "O 1s of atom 72", "is": "the most changed O within 4 Å", "neighbours_(and_how_many_O_each_metal_has)": "Zn at 2.01 Å (4 O), Zn at 2.04 Å (5 O), In at 2.12 Å (5 O), In at 2.15 Å (5 O)", "from_the_defect_Å": 2.12, "in_the_perfect_film": "Zn at 2.06 Å (6 O), In at 2.10 Å (5 O), Zn at 2.11 Å (5 O), In at 2.37 Å (6 O)", "moved_from_there_Å": 1.01, "initial-state_shift_in_r²SCAN_eV": 0.38, "of_which_the_change_from_the_perfect_film_eV": 0.83, "shift_with_the_hole_eV": {"r²SCAN": 0.2, "LAK": 0.19, "HSE06": 0.27}}, {"line": "Zn 2p of atom 71", "is": "the most changed metal within 4 Å", "neighbours": "O at 1.98, 2.01, 2.03 and 2.03 Å; nearest metal Zn at 2.90 Å", "from_the_defect_Å": 1.84, "in_the_perfect_film": "O at 1.94, 1.94, 1.98 and 2.01 Å; nearest metal Zn at 2.87 Å", "moved_from_there_Å": 0.59, "initial-state_shift_in_r²SCAN_eV": 1.01, "of_which_the_change_from_the_perfect_film_eV": 0.74, "shift_with_the_hole_eV": {"r²SCAN": 0.88, "LAK": 0.92, "HSE06": 0.92}}], "other_atoms_within_4_Å": {"columns": "the atom (and its neighbours), its distance from the defect in Å, its initial-state shift in r²SCAN, and the change in that from the perfect film, in eV", "rows": ["In 0 (5 O, was 6 O) 2.09 0.16 0.40", "O 148 (InGaZn2, was InGaZn) 2.15 0.10 0.78", "O 134 (In2Ga) 2.49 0.55 0.42", "Zn 39 (5 O, was 6 O) 2.53 0.12 0.60", "Ga 27 (5 O, was 4 O) 2.68 0.30 0.17", "O 88 (GaZn3) 2.81 -0.28 -0.45", "O 124 (InZn3) 2.84 0.72 0.43", "O 130 (In3Zn) 2.89 -0.19 -0.06", "Zn 69 (4 O) 3.08 0.53 0.33", "O 149 (InZn3) 3.16 -0.06 0.40", "Ga 26 (4 O, was 5 O) 3.24 0.26 0.22", "O 150 (In2GaZn, was InGaZn2) 3.37 0.11 -0.37", "O 129 (In3Zn, was In2Zn2) 3.39 -0.30 -0.26", "O 87 (Ga2Zn2) 3.50 0.72 0.29", "Zn 37 (4 O) 3.51 0.16 0.13", "O 138 (GaZn3, was GaZn2) 3.55 -0.32 0.23", "O 135 (InGaZn2, was GaZn2) 3.71 0.51 0.14", "In 4 (5 O) 3.95 0.18 0.40"]}, "initial-state_shifts_in_r²SCAN_of_the_cell's_89_O": {"mean_change_from_the_perfect_film_of_the_12_within_4_Å_eV": 0.2, "greatest_eV": {"here": 0.88, "at_the_same_sites_in_the_perfect_film": 0.79}, "number_over_+0.8_eV": {"here": 1, "at_the_same_sites_in_the_perfect_film": 0}}, "rough_addition_to_the_shifts_beside_the_defect_if_it_were_alone,_with_no_background_or_free_carriers,_as_a_point_charge_in_the_film's_calculated_static_permittivity_eV": 0.37, "mean_seconds_for_one_hole_on_16_vCPUs,_with_the_last_two_starting_from_r²SCAN's_orbitals": {"the start in PBEsol": 242, "r²SCAN": 420, "LAK": 485, "HSE06": 2605}, "run_times": ["r²SCAN ground state, with core levels and field gradients, in VASP, 2 runs (161 to 162 atoms): 572 to 1,687 s each on 16 vCPUs (AMD EPYC, Intel Xeon).", "single points with a core hole in r²SCAN, then LAK, then HSE06, in VASP, 2 runs (161 atoms): 3,221 to 4,286 s each on 16 vCPUs (Intel Xeon).", "LAK ground state, with core levels and field gradients, in VASP (161 atoms): 738 s on 16 vCPUs (Intel Xeon).", "HSE06 ground state, with core levels and field gradients, in VASP (161 atoms): 4,073 s on 16 vCPUs (AMD EPYC)."]}